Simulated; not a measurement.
{"material": "amorphous SiO₂/largely crystalline HfO₂ with an oxide layer of 50% Ca and 50% Nb, at 3.6×10¹⁴ cations/cm²", "family": "thinner and thicker dipole layers between amorphous silica and largely crystalline hafnia", "design": {"dopant": "Ca", "codopant": "Nb", "share": 50, "cations": 4}, "added_cations_1e14_per_cm2": {"Ca": 1.81, "Nb": 1.81}, "method": "Learned potentials made this structure. NEP89 quenched the two films, and PET-MAD relaxed them, and then, with every mass set to 25 u, melted the middle of the stack at 5000 K, held it at 3200 K for 4.5 ps, cooled it to 1400 K in 9 ps and then to 100 K, and relaxed it. r²SCAN at 500 eV (PAW, Γ point, dipole correction) then relaxed it for up to 12 steps, towards 0.12 eV/Å. Atoms tagged 0 stayed where the potentials put them, and those tagged 2 moved as one body. The undoped stacks' and crystalline oxides' values were calculated beforehand in the DFT code, with the same PAW files. A threshold shift is the vacuum step of a blank, which is the same stack with a layer of HfO₂, less this stack's. The blank's layer has as many cations as this one. What HSE06 adds to the blank is taken from a blank with eight. No cell was tested for whether bonds still join the silica to the hafnia.", "check_against_measurements": "At this dose the method failed its check. With La, Al and Y, mean shifts from the blank were 0.165 V off, where predicting no shift gives 0.166, though the three came out in the measured order. From the stack with no layer, which wasn't the check's zero, they were 0.05 V off. The measured values were interpolated or scaled from other doses, and the other elements and quantities are unchecked at this one. No measured shift was compared for Ca. No measured shift was compared for Nb.", "limits": "There is no silicon channel, gate metal or fixed charge, and the layer was put at the interface by hand. The potentials have no explicit long-range electrostatics. PET-MAD's energies favour large dipoles more than r²SCAN's do, so it probably exaggerates differences between layers. The slab's free faces can set its gap. The melt's height is fixed by an assumed volume for each oxide, which the added thickness mostly repeats.", "note": "This is one small glass. Its step scatters from glass to glass by 0.6 to 1.2 V, depending on the layer, so only the mean of many is a prediction. A state's shares are as the DFT code divides it among the atoms, and another division would give other shares.", "zero_of_the_shifts": "The blank only adds HfO₂ to HfO₂, which should shift nothing, yet its vacuum step lies 0.21 ± 0.05 V from that of the stack with no layer, for an unknown cause. So the zero of these shifts is unsure by about that much, and those from the blank were mostly more negative than the measured ones.", "threshold_shift_of_all_cells_V": {"mean": -0.224, "standard_error": 0.067, "cells": 128, "mean_from_the_stack_with_no_layer": -0.011}, "r2SCAN": {"vacuum_step_hafnia_less_silica_eV": -1.698, "slab_gap_eV": 3.449, "highest_filled_state_shares": {"Si": 0.02, "O": 0.95, "Hf": 0.01, "Ca": 0.01, "Nb": 0.0}, "lowest_empty_state_shares": {"Si": 0.0, "O": 0.33, "Hf": 0.08, "Ca": 0.0, "Nb": 0.58}, "threshold_shift_V": 0.254, "largest_force_left_eV_per_angstrom": 0.106, "dopants": {"Ca": {"effective_coordination_number": 4.84, "oxygen_bond_angstrom": 2.367, "share_of_its_oxygens_on_Si": 0.67, "share_of_its_oxygens_on_Hf": 0.56}, "Nb": {"effective_coordination_number": 4.8, "oxygen_bond_angstrom": 1.94, "share_of_its_oxygens_on_Si": 0.2, "share_of_its_oxygens_on_Hf": 0.7}}, "Si_O_Si_bridges": 40, "oxygens_on_one_Si": 15, "O_O_bonds": 0}, "structure_from_the_learned_potentials": {"cell_angstrom": [10.5, 10.5, 28.0], "elements": "Si O O O O O O Si O Si O O Si O Si Si O O O O O O O Si O Si Si Si O Si O O Si O Si O O O Si Si O O O O O O Si Si O O O O O O Si Si O O O O O Si Si O O O O Si O Si O Si Hf O O Hf O O Hf Hf Hf O O Hf O O Hf O O O O O O Hf Hf O O Hf O O O O O O O O Hf O O Hf O O Hf Hf O O Hf O O O O O O Hf O Hf O O O Hf O O O Hf Hf Hf Hf O O O O O Hf Hf O Ca O Nb Nb O O O O Ca O", "tags": "11101010101011101001100101010110001111101001011000011100110100110100000121111222111222112121221211121112111222122122121122212111121221212121222211111111111", "positions_angstrom": [[8.437, 9.32, 14.715], [2.134, 8.453, 8.811], [6.429, 7.437, 12.106], [4.388, 4.452, 6.162], [1.847, 4.752, 11.152], [7.135, 4.186, 6.095], [1.306, 2.039, 11.954], [8.097, 5.47, 6.47], [8.53, 5.728, 12.087], [2.338, 1.19, 5.906], [5.934, 1.127, 9.908], [5.652, 2.505, 7.539], [3.692, 8.146, 9.283], [7.472, 6.678, 9.908], [7.816, 7.039, 11.452], [0.326, 8.301, 8.531], [8.89, 8.182, 11.895], [5.387, 7.601, 8.14], [7.51, 8.94, 7.073], [7.471, 3.503, 12.754], [4.464, 9.311, 16.962], [2.685, 3.723, 7.874], [7.8, 0.941, 7.664], [0.935, 3.39, 11.03], [9.202, 10.196, 5.518], [8.417, 4.189, 11.636], [0.176, 9.542, 5.849], [3.256, 7.391, 14.128], [9.549, 5.746, 5.77], [4.399, 0.625, 10.365], [3.395, 0.393, 15.077], [5.148, 8.707, 5.878], [6.307, 1.23, 8.311], [0.181, 9.492, 7.463], [10.366, 8.484, 11.333], [2.876, 6.341, 12.944], [0.486, 9.949, 11.607], [3.431, 6.891, 10.356], [7.335, 5.243, 9.163], [5.132, 10.328, 6.134], [8.464, 0.294, 15.475], [1.743, 5.409, 5.934], [5.978, 4.854, 8.376], [4.385, 8.417, 13.642], [0.517, 6.892, 7.741], [3.378, 1.65, 9.6], [2.294, 6.324, 11.426], [0.481, 6.482, 6.167], [0.49, 7.967, 5.381], [2.345, 2.781, 5.449], [3.814, 0.568, 5.589], [4.191, 9.523, 10.032], [8.132, 3.96, 15.173], [9.925, 3.69, 11.447], [2.765, 4.144, 6.304], [6.256, 7.944, 6.809], [7.635, 4.056, 10.225], [9.22, 1.213, 12.653], [8.501, 5.274, 8.046], [4.162, 0.889, 11.981], [6.557, 0.323, 5.471], [7.849, 10.387, 6.402], [6.849, 4.148, 14.182], [4.004, 6.626, 15.403], [1.267, 0.123, 5.277], [1.01, 2.788, 9.532], [5.297, 0.058, 7.76], [2.272, 2.344, 8.62], [1.971, 1.234, 7.49], [5.749, 4.013, 6.985], [7.004, 6.656, 6.19], [0.204, 0.819, 12.467], [9.986, 2.173, 22.288], [4.682, 7.284, 18.442], [2.058, 0.403, 19.038], [0.77, 5.73, 18.527], [9.918, 0.332, 18.822], [3.588, 3.922, 22.715], [2.146, 7.42, 21.193], [4.736, 5.67, 22.281], [6.182, 7.661, 14.001], [7.088, 0.489, 19.105], [7.183, 7.43, 19.076], [9.984, 5.672, 22.296], [5.986, 5.671, 20.696], [6.028, 0.42, 22.662], [0.725, 1.959, 18.495], [1.458, 3.83, 18.961], [8.836, 7.423, 22.723], [4.053, 2.063, 17.039], [8.84, 0.429, 22.723], [4.624, 0.443, 18.8], [8.837, 3.921, 22.718], [4.735, 9.167, 22.286], [0.555, 9.118, 18.618], [0.736, 9.165, 20.711], [7.088, 5.802, 17.062], [0.883, 9.7, 15.389], [2.069, 5.816, 17.044], [0.779, 3.924, 22.661], [1.992, 9.13, 17.124], [7.974, 7.837, 15.332], [9.621, 5.425, 17.399], [3.264, 9.169, 20.899], [7.191, 3.937, 19.044], [9.965, 9.071, 16.815], [3.17, 7.46, 17.136], [8.515, 2.173, 20.899], [0.78, 0.422, 22.661], [7.401, 7.422, 21.189], [9.929, 7.464, 18.789], [3.588, 7.42, 22.714], [9.987, 9.171, 22.298], [5.894, 5.667, 18.651], [8.514, 9.174, 20.912], [3.26, 5.67, 20.898], [8.228, 3.97, 17.11], [0.742, 2.171, 20.706], [4.759, 4.156, 18.135], [9.554, 2.481, 17.519], [0.734, 5.675, 20.709], [3.267, 2.169, 20.904], [6.029, 3.927, 22.661], [5.614, 2.294, 18.541], [3.588, 0.418, 22.717], [8.369, 0.594, 17.484], [6.319, 5.656, 14.153], [6.999, 2.146, 17.126], [1.981, 8.143, 14.779], [7.402, 0.423, 21.195], [1.97, 7.454, 19.045], [8.513, 5.673, 20.908], [6.028, 7.417, 22.657], [8.439, 7.404, 17.369], [7.399, 3.923, 21.189], [5.808, 9.207, 18.586], [4.735, 2.17, 22.294], [7.126, 9.512, 13.761], [5.989, 2.177, 20.711], [7.366, 9.239, 17.37], [0.778, 7.422, 22.671], [5.989, 9.166, 20.704], [2.15, 3.92, 21.188], [2.151, 0.419, 21.19], [9.909, 8.458, 9.762], [7.264, 1.327, 13.665], [9.934, 9.14, 14.146], [3.314, 0.392, 17.264], [3.008, 1.333, 13.543], [2.948, 3.0, 14.065], [0.978, 7.304, 11.47], [1.412, 1.044, 16.73], [1.159, 0.58, 13.824], [4.026, 4.088, 15.771], [5.721, 3.08, 14.568]]}, "structure_after_r2SCAN": {"cell_angstrom": [10.5, 10.5, 28.0], "elements": "Si O O O O O O Si O Si O O Si O Si Si O O O O O O O Si O Si Si Si O Si O O Si O Si O O O Si Si O O O O O O Si Si O O O O O O Si Si O O O O O Si Si O O O O Si O Si O Si Hf O O Hf O O Hf Hf Hf O O Hf O O Hf O O O O O O Hf Hf O O Hf O O O O O O O O Hf O O Hf O O Hf Hf O O Hf O O O O O O Hf O Hf O O O Hf O O O Hf Hf Hf Hf O O O O O Hf Hf O Ca O Nb Nb O O O O Ca O", "tags": "11101010101011101001100101010110001111101001011000011100110100110100000121111222111222112121221211121112111222122122121122212111121221212121222211111111111", "positions_angstrom": [[8.59, 9.2, 14.808], [2.152, 8.43, 8.805], [6.526, 7.354, 12.176], [4.388, 4.452, 6.162], [1.896, 4.712, 11.181], [7.135, 4.186, 6.095], [1.363, 2.005, 12.0], [8.097, 5.47, 6.47], [8.609, 5.674, 12.082], [2.338, 1.19, 5.906], [5.938, 1.121, 9.906], [5.652, 2.505, 7.539], [3.721, 8.122, 9.258], [7.511, 6.658, 9.932], [7.9, 6.995, 11.473], [0.326, 8.301, 8.531], [8.985, 8.123, 11.93], [5.387, 7.601, 8.14], [7.51, 8.94, 7.073], [7.567, 3.441, 12.793], [4.635, 9.173, 17.027], [2.685, 3.723, 7.874], [7.8, 0.941, 7.664], [0.983, 3.352, 11.061], [9.202, 10.196, 5.518], [8.463, 4.137, 11.642], [0.176, 9.542, 5.849], [3.38, 7.282, 14.174], [9.549, 5.746, 5.77], [4.405, 0.604, 10.351], [3.401, 0.205, 15.11], [5.148, 8.707, 5.878], [6.307, 1.23, 8.311], [0.181, 9.492, 7.463], [10.45, 8.449, 11.352], [2.983, 6.304, 12.935], [0.58, 9.905, 11.662], [3.478, 6.857, 10.333], [7.344, 5.23, 9.174], [5.132, 10.328, 6.134], [8.567, 0.173, 15.56], [1.743, 5.409, 5.934], [5.978, 4.854, 8.376], [4.522, 8.317, 13.736], [0.517, 6.892, 7.741], [3.385, 1.641, 9.597], [2.369, 6.287, 11.426], [0.481, 6.482, 6.167], [0.49, 7.967, 5.381], [2.345, 2.781, 5.449], [3.814, 0.568, 5.589], [4.212, 9.502, 10.012], [8.331, 3.834, 15.225], [9.963, 3.622, 11.451], [2.765, 4.144, 6.304], [6.256, 7.944, 6.809], [7.649, 4.039, 10.24], [9.285, 1.136, 12.702], [8.501, 5.274, 8.046], [4.177, 0.818, 11.98], [6.557, 0.323, 5.471], [7.849, 10.387, 6.402], [7.027, 4.056, 14.26], [4.12, 6.48, 15.434], [1.267, 0.123, 5.277], [1.028, 2.764, 9.556], [5.297, 0.058, 7.76], [2.272, 2.344, 8.62], [1.971, 1.234, 7.49], [5.749, 4.013, 6.985], [7.004, 6.656, 6.19], [0.274, 0.775, 12.511], [10.166, 2.02, 22.376], [4.869, 7.121, 18.473], [2.247, 0.264, 19.118], [0.953, 5.585, 18.605], [10.107, 0.209, 18.968], [3.768, 3.769, 22.803], [2.326, 7.268, 21.281], [4.917, 5.517, 22.369], [6.317, 7.56, 14.07], [7.27, 0.348, 19.186], [7.363, 7.255, 19.166], [10.164, 5.52, 22.385], [6.166, 5.518, 20.784], [6.208, 0.267, 22.75], [0.895, 1.825, 18.59], [1.643, 3.691, 19.057], [9.017, 7.271, 22.812], [4.284, 1.885, 17.062], [9.02, 0.276, 22.811], [4.798, 0.29, 18.881], [9.018, 3.768, 22.806], [4.915, 9.015, 22.375], [0.746, 9.001, 18.699], [0.916, 9.013, 20.8], [7.269, 5.636, 17.144], [1.066, 9.627, 15.451], [2.238, 5.673, 17.126], [0.959, 3.771, 22.749], [2.158, 8.998, 17.188], [8.141, 7.72, 15.438], [9.8, 5.257, 17.5], [3.444, 9.016, 20.987], [7.378, 3.786, 19.126], [10.127, 9.088, 16.923], [3.33, 7.325, 17.191], [8.696, 2.021, 20.987], [0.96, 0.27, 22.749], [7.582, 7.27, 21.278], [10.121, 7.338, 18.819], [3.768, 7.268, 22.802], [10.167, 9.019, 22.386], [6.075, 5.496, 18.737], [8.695, 9.022, 21.0], [3.44, 5.518, 20.986], [8.413, 3.805, 17.167], [0.923, 2.019, 20.794], [4.943, 3.983, 18.219], [9.74, 2.319, 17.588], [0.914, 5.523, 20.798], [3.447, 2.017, 20.993], [6.209, 3.775, 22.75], [5.82, 2.122, 18.615], [3.769, 0.266, 22.806], [8.581, 0.424, 17.583], [6.504, 5.565, 14.254], [7.199, 1.987, 17.206], [2.114, 8.019, 14.856], [7.582, 0.271, 21.283], [2.158, 7.32, 19.121], [8.694, 5.521, 20.996], [6.208, 7.264, 22.745], [8.598, 7.239, 17.456], [7.579, 3.771, 21.278], [5.968, 9.047, 18.67], [4.915, 2.018, 22.382], [7.286, 9.38, 13.844], [6.169, 2.024, 20.799], [7.526, 9.076, 17.483], [0.958, 7.27, 22.759], [6.169, 9.014, 20.792], [2.33, 3.768, 21.277], [2.332, 0.267, 21.279], [9.955, 8.486, 9.791], [7.372, 1.218, 13.767], [10.091, 9.036, 14.25], [3.488, 0.252, 17.337], [3.07, 1.209, 13.574], [3.141, 2.857, 14.122], [1.057, 7.269, 11.468], [1.59, 0.938, 16.834], [1.201, 0.544, 13.887], [4.197, 3.957, 15.838], [5.912, 2.984, 14.678]]}, "run_times": ["melt and quench of 2 cells with the learned potential PET-MAD, 64 runs (155 atoms): 2,238 to 5,243 s each on 4 vCPUs (AMD EPYC, Intel Xeon).", "r²SCAN relaxation, 128 runs (155 atoms): 98 to 640 s each on 16 vCPUs (AMD EPYC, Intel Xeon).", "HSE06 single point, 4 runs (155 atoms): 400 to 647 s each on 16 vCPUs (AMD EPYC)."]}